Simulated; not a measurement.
{"formula": "CS2", "space_group": "Cmce", "property": "relaxed structure and formation energy", "method": {"name": "r²SCAN+rVV10", "program": "dft", "known_error": "On crystals of molecules or chains in our tests, it missed measured formation enthalpies by 0.07 eV per atom and volumes by 3% on average. Its competing phases and elements may have used any of our builds. Put on one zero, their energies agreed within 0.13 meV per atom in nine of ten, but about one magnetic run in fifty ended in another state."}, "notes": ["The hull is built from a list of measured and predicted phases of these elements, in the same method. Most of those were relaxed by a learned potential and then loosely by DFT, which in a few left the potential's cell as it was.", "The cohesive energy is relative to free atoms, and not to free molecules.", "Our list of phases has no other structure of this formula, so none was compared.", "In a crystal of molecules, the gap in r²SCAN+rVV10 was typically 35 to 45% narrower than by G₀W₀ in our tests."], "structure": {"cell": {"a": 6.128, "b": 5.362, "c": 9.218}, "sites": [["C", "4a", 0, 0, 0], ["S", "8f", 0, 0.1989, 0.1225]], "relaxed_in": "r²SCAN+rVV10", "before_relaxation": {"source": "a calculated one from the Materials Project", "space_group": "Cmce", "cell": {"a": 7.292, "b": 5.989, "c": 9.851}, "sites": [["C", "4a", 0, 0, 0], ["S", "8f", 0, 0.1815, 0.1131]]}}, "values": {"formation_energy_eV_per_atom": 0.309, "energy_above_hull_meV_per_atom": 309, "cohesive_energy_eV_per_atom": 4.31, "band_gap_eV": 3.17, "gap_is_direct": true, "least_direct_gap_eV": 3.17, "density_g_per_cm3": 1.67, "volume_Å3_per_atom": 25.24, "magnetic_order": "none", "dimensions_of_bonding": 0, "is_polar": false, "nearest_neighbours_Å": {"C–S": 1.55}, "neighbours": {"C": "2 S at 1.55 Å (180° apart)", "S": "1 C at 1.55 Å"}, "lowest_mixture_of_other_formulas": [{"formula": "S", "share_of_atoms": 0.667}, {"formula": "C", "share_of_atoms": 0.333}], "energy_above_that_mixture_meV_per_atom": 309}, "measured": ["Measured: density 1.554 g/cm³."], "notes_on_the_results": {"notes": ["DFT reaches this structure both by itself and after a learned potential has taken the relaxation's first steps. No distortion of lower symmetry was looked for, except any that an order of spins or orbitals brings, so the crystal may be unstable against one.", "The strongest bonds, judged by their lengths, form separate CS₂ groups, and the shortest contact between those is S–S at 3.57 Å.", "The formation energy is relative to graphite and orthorhombic S₈.", "No moments survive from a start with parallel spins.", "The band gap is direct, at the zone-boundary point k = (1, 0, 0). Here k is in the reciprocal axes of the conventional cell."]}, "run_times": {"relaxation_and_ground_state": ["r²SCAN+rVV10 single point, 2 runs (6 atoms, spin-polarised): 8 s (72 k-points) and 8 s (48 k-points) on 4 vCPUs (Intel Xeon).", "r²SCAN+rVV10 relaxation, 5 runs (6 atoms): from 6 s (48 k-points, 9 steps) to 9 s (72 k-points, 9 steps) on 4 vCPUs, summing to 38 s.", "r²SCAN+rVV10 single point with band energies, 2 runs (6 atoms, 64 k-points): 5 s (bands at 91 k-points) and 11 s (bands at 19 k-points) on 4 vCPUs (AMD EPYC).", "Together these used 4.7 vCPU-minutes."]}}